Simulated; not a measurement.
{"formula": "Ba6As2PS", "space_group": "P2_1/c", "property": "electric field gradients and quadrupole couplings", "method": {"name": "r²SCAN+rVV10", "program": "dft", "known_error": "In our tests on 74 crystals, none a known magnet or with a U, 83 quadrupole couplings lay typically 10% from the measured ones, but small ones can be far off, and in four salts with nearly degenerate d orbitals Fe's Mössbauer splittings were mostly 1.6 to 3 times too large."}, "notes": ["The gradients are for atoms at rest. Vzz is the tensor's principal value of largest size. A coupling is the size of eQVzz/h, for the isotope's tabulated quadrupole moment Q (Stone, IAEA, INDC(NDS)-0833, 2021). A site's number counts its element's sites in the structure's order.", "At Ba1, Ba2, Ba3, P and S, a coarser mesh of k-points may change the gradient by up to a quarter, or by 0.04 × 10²¹ V/m² where it is small.", "The gradients are those of the magnetic state, whose order, uneven filling of the orbitals or slight distortion can give a site a gradient or an asymmetry that the structure's symmetry forbids. Where it makes a site's atoms differ, the largest is given. An NQR line leaves out the hyperfine field of that order, which would split it."], "caution": "Some of these results are doubtful; see the notes after them.", "values": {"sites": {"Ba1": {"Vzz_1e21_V_per_m2": 13.7, "asymmetry": 0.19, "isotope": "137Ba", "quadrupole_coupling_size_MHz": 78.3, "highest_NQR_line_MHz": 39.4}, "Ba2": {"Vzz_1e21_V_per_m2": -16.6, "asymmetry": 0.22, "isotope": "137Ba", "quadrupole_coupling_size_MHz": 94.7, "highest_NQR_line_MHz": 47.8}, "Ba3": {"Vzz_1e21_V_per_m2": -12.8, "asymmetry": 0.27, "isotope": "137Ba", "quadrupole_coupling_size_MHz": 73.1, "highest_NQR_line_MHz": 37.0}, "As": {"Vzz_1e21_V_per_m2": 4.45, "asymmetry": 0.94, "Vzz_axis": "at 55° to its shortest bond (to Ba)", "isotope": "75As", "quadrupole_coupling_size_MHz": 33.5, "highest_NQR_line_MHz": 19.0}, "P": {"Vzz_1e21_V_per_m2": 2.01, "asymmetry": 0.42}, "S": {"Vzz_1e21_V_per_m2": -1.38, "asymmetry": 0.81, "isotope": "33S", "quadrupole_coupling_size_MHz": 2.32, "highest_NQR_line_MHz": 1.28}}}, "structure": {"cell": {"a": 7.742, "b": 8.682, "c": 13.727, "beta": 123.59}, "sites": [["Ba", "4e", 0.0989, 0.0603, 0.25], ["Ba", "4e", 0.2543, 0.69, 0.0752], ["Ba", "4e", 0.3974, 0.1857, 0.0759], ["As", "4e", 0.2975, 0.0986, 0.75], ["P", "2a", 0, 0, 0], ["S", "2d", 0.5, 0, 0.5]], "relaxed_in": "r²SCAN+rVV10", "starting_structure": "a calculated one from the Alexandria database"}, "ground_state": {"method": "r²SCAN+rVV10", "program": "dft", "energy_above_hull_meV_per_atom": 90, "magnetic_order": "ferromagnetic", "kind_of_order_is_decided_in_this_method": false}, "notes_on_the_results": {"notes": ["By Löwdin's projections, As's p orbital along the axis of Vzz holds 1.33 electrons, and the two across it 1.35 each on average. These counts move charge from anions to cations, so they compare only between sites with like neighbours, and to about 0.03 electron. In our tests an imbalance of under 0.2 electron followed the gradient poorly.", "Where the asymmetry is near 1, Vzz's sign and axis say little.", "The remaining notes are on the crystal's structure and ground state.", "The magnetic order is undecided, since a rougher run with opposed spins, which are slight within the atomic spheres, ended near or below parallel spins and wasn't followed up. DFT often gives a metal weak moments that the real one lacks, so this one's may not be real."]}, "run_times": {"this_property": ["r²SCAN+rVV10 single point with electric field gradients, 2 runs (20 atoms, spin-polarised): 2.0 min (120 k-points) and 4.0 min (252 k-points) on 16 vCPUs.", "r²SCAN+rVV10 single point (20 atoms, 120 k-points, spin-polarised): 2.2 min on 16 vCPUs (AMD EPYC).", "Together these used 2.2 vCPU-hours."]}}